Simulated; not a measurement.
{"formula": "Ta2V3Ge", "space_group": "P6_3/mmc", "property": "plasma frequency and Fermi velocity", "method": {"name": "r²SCAN", "program": "The DFT code and BoltzTraP2 26.3.1", "known_error": "In our tests on 28 metals, its plasma frequencies missed the measured ones by 13% in the median and were mostly too high, most of all in the magnets Fe and FeSn, at 1.7 and 2.6 times the measured."}, "notes": ["BoltzTraP2 interpolated the bands from 1596 irreducible k-points. The sums over the Fermi surface are at 300 K, without spin–orbit coupling. The plasma frequency is Drude's, unscreened. All electrons are taken to have one mean free path λ, which isn't calculated. Correlations that make electrons heavier are left out."], "values": {"plasma_frequency_eV": 3.14, "rms_fermi_velocity_1e5_m_per_s": 2.25, "resistivity_times_mean_free_path_1e-16_ohm_m2": 12.4, "lowest_plasma_frequency_eV": 2.84, "highest_plasma_frequency_eV": 3.66, "resistivity_times_mean_free_path_along_best_axis_1e-16_ohm_m2": 9.39, "resistivity_times_mean_free_path_along_worst_axis_1e-16_ohm_m2": 14.8}, "structure": {"cell": {"a": 4.966, "c": 8.381}, "sites": [["Ta", "4f", "1/3", "2/3", 0.0619], ["V", "6h", 0.8271, 0.6542, 0.25], ["Ge", "2a", 0, 0, 0]], "relaxed_in": "r²SCAN", "starting_structure": "a calculated one from the Materials Project"}, "ground_state": {"method": "r²SCAN", "program": "dft", "energy_above_hull_meV_per_atom": 18, "magnetic_order": "none"}, "notes_on_the_results": {"notes": ["The plasma frequency is 2.84 eV in the ab plane and 3.66 along c, with a root mean square of 3.14. On their own k-mesh, these sums have 1.11 states per eV and atom at the Fermi level.", "The resistivity times λ is 14.8 × 10⁻¹⁶ Ω m² in the ab plane and 9.39 along c, with a harmonic mean of 12.4."]}, "run_times": {"this_property": ["r²SCAN single point with band energies (12 atoms, 320 k-points, bands at 56 k-points): 21 s on 4 vCPUs (AMD EPYC).", "r²SCAN single point with band energies, 9 runs (12 atoms, 320 k-points): from 9 s (bands at 105 k-points) to 23 s (bands at 320 k-points) on 16 vCPUs (AMD EPYC), summing to 2.6 min.", "BoltzTraP2, band interpolation and Boltzmann transport, 5 runs (12 atoms, 10 bands): from 4 s (56 irreducible k-points) to 32 s (1,596 irreducible k-points) on 4 vCPUs (AMD EPYC), summing to 54 s.", "Together these used 47 vCPU-minutes."]}}